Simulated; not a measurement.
{"formula": "GdFe2Si2", "space_group": "I4/mmm", "property": "surface energy and work function", "of": {"face": "(1 0 3)", "termination": "Fe, with Si at 0.25 Å beneath it as cut"}, "method": {"name": "r²SCAN on a slab", "program": "dft", "known_error": "In our r²SCAN tests on four faces of Fe and Ni, work functions were 0.25 to 1.0 eV too low, and Fe's mean surface energy matched measurement; other magnets' are untested."}, "notes": ["The slab was started in the crystal's magnetic order, and no other was tried at the face.", "The surface stress is rough: in our test on one face of a metal, it went from 0.8 to 1.9 N/m with the mesh and the thickness.", "The moments are sizes, for each element's outermost atoms, however deep those lie. Each is within a sphere whose radius is about 0.4 of its atom's shortest bond, so a change in that bond at the face changes the value by that alone.", "The slab is bare and stoichiometric. A learned potential (PET-OMat, with Tb for Gd) chose its cut and starting positions, from which r²SCAN relaxed it. A reconstruction may have been missed, and no other thickness was tried.", "The remaining notes are on the crystal's structure and ground state.", "r²SCAN can give a metal moments that are too large, or that the real one lacks, and can choose the wrong order."], "structure": {"cell": {"a": 3.88, "c": 10.48}, "sites": [["Gd", "2a", 0, 0, 0], ["Fe", "4d", 0, 0.5, 0.25], ["Si", "4e", 0, 0, 0.3842]], "relaxed_in": "r²SCAN", "starting_structure": "a calculated one from the Materials Project", "slab": {"atoms": 25, "thickness_A": 13.0, "surface_cell": {"a": 3.88, "b": 8.07, "gamma": 103.9}}}, "values": {"surface_energy_J_per_m2": 1.59, "work_function_eV": 3.83, "tensile_surface_stress_averaged_over_directions_N_per_m": 0.6, "outer_atoms_move_out_from_slab_middle_A": {"Fe": -0.35}, "moment_within_spheres_of_topmost_atoms_μB": {"Fe": 2.55, "Gd": 7.1}, "their_moment_within_spheres_in_the_crystal_μB": {"Fe": 2.56, "Gd": 7.08}}, "ground_state": {"method": "r²SCAN", "program": "dft", "energy_above_hull_meV_per_atom": 0, "magnetic_order": "ferromagnetic"}, "notes_on_the_results": {"notes": ["The cut breaks 19.7 Gd–Fe (3.26 Å), 13.2 Gd–Si (3.00 Å), 6.6 Fe–Fe (2.74 Å), 6.6 Fe–Si (2.40 Å) and 3.3 Si–Si (2.43 Å) bonds per nm², for the two new faces together."]}, "run_times": {"this_property": ["The learned potential PET-OMat, first guess at the structure, which DFT may not use (5 atoms): 7 s on 4 vCPUs (Intel Xeon).", "The learned potential PET-OMat, screening and relaxations of candidate slabs, 3 runs (at most 96 atoms): from 18 s (1 face) to 2.6 min (13 faces) on 16 vCPUs, summing to 3.8 min.", "r²SCAN relaxation in a fixed cell, 5 runs (spin-polarised, cell with vacuum): from 62 s (15 atoms, 100 k-points, 5 steps) to 4.4 min (25 atoms, 50 k-points, 6 steps) on 16 vCPUs (Intel Xeon), summing to 12 min.", "r²SCAN single point, 8 runs (spin-polarised): from 40 s (5 atoms, 3,528 k-points) to 3.6 min (25 atoms, 98 k-points, cell with vacuum) on 16 vCPUs (Intel Xeon), summing to 15 min.", "r²SCAN single point, 2 runs (5 atoms, spin-polarised): 2.4 min (2,548 k-points) and 4.3 min (2,450 k-points) on 4 vCPUs (Intel Xeon).", "Together these used 8.6 vCPU-hours.", "These runs were for 5 cuts of its faces together."]}}